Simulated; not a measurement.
{"film": "Pt", "face": "Pt(111)", "precursor": "Pt(CH3)3Cp", "co_reactants": ["O2", "NH3"], "abbreviations": {"CpH": "cyclopentadiene, C5H6", "Cp": "cyclopentadienyl, C5H5"}, "about": "A calculated cycle of thermal atomic layer deposition (ALD), in growth on one face of the film itself, so it says nothing of nucleation on another material. Its values are calculated, and use a measurement only where they say so. The precursor and the process may never have been tried, and volatility wasn't calculated. * marks an adsorbed species, (g) a gas and (s) a solid. Formulas show which atoms are joined, and no multiple bonds.", "caveat": "In rev-vdW-DF2's tests of this slab with Cl, CO and an adatom, a finer k-mesh than the energies' moved an energy of adsorption by up to 0.02 eV (1.5%), a wider cell (where the site was the same) by 0.03 eV (1.7%), and more held layers by 0.04 eV (2.7%), where the percentages are of those energies' mean size.", "series": ["Thermal ALD on Pt(111) with O2 and then NH3, in which the metal's precursor changes", "Thermal ALD on Pt(111) from Pt(CH3)3Cp, in which the co-reactant changes", "Thermal ALD from Pt(CH3)3Cp and O2 and then NH3, in which the film or its face changes"], "conditions": "Pt(CH3)3Cp at 10 Pa for 2 s, then O2 at 100 Pa for 10 s, then NH3 at 100 Pa for 10 s, each followed by 5 s in vacuum.", "method": {"slab": "The slab was cut from the crystal at rev-vdW-DF2's lattice (a = 3.954 Å), and is 6.8 Å thick, with its lowest 50% of atoms held.", "dft": "Plane-wave PAW DFT in our DFT code. Each adsorbed fragment and each step was calculated alone on a slab about 11 to 14 Å wide. Learned potentials proposed poses and paths, and rev-vdW-DF2 gave the structures and the adsorbates' harmonic vibrations. r²SCAN+rVV10, optB88-vdW and RPBE are single points on those. optB88-vdW is close kin to rev-vdW-DF2, so their agreement shows little. RPBE has no dispersion, and can leave a molecule unbound on those structures, which acts as a false barrier to its landing, so its kinetics means little for bulky precursors.", "network": "The steps were listed by rule: the loss of each ligand, the scissions of small fragments, chosen transfers of H and of ligands, and the ways to volatile products. A step outside that list may be faster. A metal complex or silane that any of our cycles doses is taken only in the pose in which it lands, even where a step makes it on the face. Some have a form that is lower by 0.2 to about 2 eV, so such a step can be far too slow. A larger ligand breaks down only by the one or two routes that a rough search with the learned potential PET-MAD found easiest, and takes H in one order. That choice matters: for one Ru precursor, adding other cycles' carbon fragments cut the growth 7 to 600 times, and the precursor's own deposition thousands of times.", "rates": "Harmonic transition-state theory, on the adsorbates' own modes less a saddle's lowest, with those under 50 cm⁻¹ raised to that, and ideal gases with their full entropy. There's no tunnelling, and equivalent paths count once. Diffusion and a molecule's landing in its adsorbed state are assumed to have no barrier. An atom joins or leaves a solid, with no barrier, as a bare adatom. On a flat face a lone one usually lies well above the solid, so the last ligand may leave more easily at a real step or island. A metal atom can also do so with one of the face's O, as at a kink, and in a further run with one halogen. Either can give etching, which may or may not be real. Where DFT's layers of a compound film's own elements, or of Al or Zn, gather into islands, atoms also pass straight between those and the solids, which can speed etching as well as growth, though a step's values are a lone adatom's. Other atoms first have to leave theirs.", "simulation": "Our own mean-field rate equations, with 15 sites a nm² and nothing fitted to measurements, ran from the clean face for up to 100 cycles. Residues can go on building up for thousands, so even a growth that isn't marked as still changing may later fall, or stop. By-products never return, one with a metal, Si or B but no C or H leaves no faster than its vapour pressure in that functional allows (where it isn't also a reactant, and the calculated solids and 100 Pa of O2 can make it up; RPBE's is often many powers of ten above the others', and can give false etching), and the face keeps its structure. In a cycle, residues stay on top and block the face, and a solid that their chemical potentials favour is only noted. The precursor was also run by itself, on the steps that all its cycles on this face share, and once more with its metal's carbides, nitrides, oxides and phosphides free to grow and one atomic layer of the film within reach. Any carbon of its own can also become graphite, with no barrier, in a third such run, and in no other. In those three its own O, and its N except on a nitride, are crowded as its other fragments are. No other solid has a surface of its own, so the model can miss the growth of an oxide that ends a real window. The cycles ended sooner only where they repeated exactly, or were very slow to integrate. Any others are marked as still changing if their deposit varied by over 5% plus 0.005 atoms a nm² in the last 30, unless they swing. A swing's mean can depend on the time steps. Bare foreign adatoms that are under 1e-20 a site name no solid, unless the face also holds islands of them, or bare carbon chains.", "crowding": "A fragment's binding weakens as in DFT's layers of it, or of one with the same two or more atoms other than H, and steeply beyond the densest, which a small cell can make too sharp for a large ligand. Any other, and NH3, is raised by the layer's spreading pressure times its van der Waals footprint, and if it's volatile by at most its binding. Any attraction in DFT's layers is left out, unless single atoms gather into islands. A gas with a calculated vapour pressure counts as volatile above 1e-4 Pa, a sharp switch that can itself start or stop the growth. Only this cycle's own layers lend their curves, so another cycle on this face may crowd the same fragment differently. A molecule that may lie on top of the layer takes almost no room, so one that evaporates slowly can pile up past a layer. A metal complex's saddle is raised as its reactants are, and any other by the mean of its two sides. There are no hydrogen bonds between unlike species, so NH3 and H2O are hindered too much. In 5678 of our rev-vdW-DF2 calculations of a fragment or a saddle in a layer of another, made after this rule was chosen, the mean rise was 0.52 eV, and 0.80 eV by this rule, whose mean error was 0.50 eV (77% of the rises' mean size). 40% of those layers were of O, CO, Cl or F, and 75% on pure metals. A full layer can jam, since a step's products need their whole size in it, which can give a false lack of growth. Growth can be very sensitive to those sizes: making one residue 7% smaller cut one cycle's a hundredfold, and giving fragments that differ only in H their own sizes, in place of one, moved some onsets by over 200 K, in several functionals alike. The model also assumes that H crowds only H, that bare metal atoms crowd only each other, that a co-reactant's own O, N, halogen, Si, B, Al or Zn species crowd only each other (but for O beside a halide or oxide precursor), and that all the rest crowd each other. In DFT's layers those groups do crowd each other. The assumption stands in for a real layer's defects and for reactions on top of it, so the groups' amounts can add up to more than a real face holds. One further run has a single group. Where a layer was calculated in two cells, and its lone fragment binds more strongly in the wider one than in the narrower, that gain is left out, as is any smaller repulsion."}, "checks_against_measurements": ["This model missed our pass mark against published processes (70% of each outcome right, and temperatures within 50 K, better than guessing their median and 75% in order). So did an earlier version, whose cases guided its changes. It ran at its own doses, on flat faces, and is fitted to no case, but wasn't built blind to any. Growth counted, self-limited or not, at any temperature that the paper tried, unless one foreign solid stayed favoured. The figures are rev-vdW-DF2's. Its new cases are too few for a pass. Of 6 processes that grew the metal, it grew it in 3, but all of those are just old cases with one more dose. In 6 that grew an oxide or a nitride, it grew no metal, but nothing else either. For 7 precursors, its temperatures of decomposition were a mean 219 K from the published ones (42% of the absolute temperature; +162 K with its sign), or 120 K (23%; +40 K) if their carbon can become graphite, against 85 K for guessing their median. Many of the published ones are only upper bounds, and one is disputed. On the old cases, which are no test of the changes, it grew the metal in 19 of the 24 that did (RPBE in 4, and rev-vdW-DF2 in 2 if every adsorbate crowds every other), and wrongly in 3 of the 11 that didn't. It was off by 78 K (16%; +58 K) in 18 lowest reported temperatures of growth, against 47 K for guessing, and by 267 K (50%; +255 K) in 8 of decomposition, or 126 K (24%; +37 K) with graphite, against 86 K. Temperatures outside 50 to 650 °C count as those ends, and without graphite 9 of the 15 precursors didn't decompose below 650 °C. Most of the processes that grew the metal burn the ligands of Ru, Rh or Ir, and none confirms the model's growth from a chloride, or of a silicide or an aluminide.", "The model also missed our pass mark on published processes for Co, Cu, Ni, Pt, W and four nitrides, with no silicide or aluminide among them. They were listed beforehand, but the model was then changed after runs on closely related cycles, and a few weren't calculated. In rev-vdW-DF2 it grew the metal in 13 of 15 that did (7 if every adsorbate crowds every other, and 4 in RPBE), though two of those were only a Cu precursor's own decomposition. The count stayed at 13 until more of nitrogen's steps were added, which made it 14, but that came after these results had been seen, so the gain is no test. It grew the metal in just 2 of 12 more that had been set aside as poorer tests. It grew a conducting nitride in 2 of 10 that did, and only from 450 °C. Of 28 that gave an oxide, another nitride or nothing, it wrongly grew the conductor in 11 (4 with that crowding), and nothing in 14. With O₂ or O₃ as the only co-reactant, all 12 processes of Co, Cu, Ni and W really gave oxides, but it gave the metal in 7. It was off by a mean 122 K (23% of the absolute temperature; +89 K with its sign) in 11 lowest reported temperatures of growth, most of all on the nitrides, against 79 K for guessing their median. In 11 temperatures of decomposition, many only bounds and none on Cu or Ni, it was off by 264 K (51%; +264 K), or 135 K (26%; +84 K) with graphite, against 66 K. Those figures count as 650 °C the 2 that didn't grow below that, and the 7 that didn't decompose (1 with graphite).", "Against the tabulated enthalpies of 26 whole reactions of 12 precursors (halides, carbonyls and RuO₄), for each molecule of precursor, the mean absolute error was 1.57 eV (47% of the mean size) in rev-vdW-DF2, 1.59 (47%) in r²SCAN+rVV10, 1.94 (57%) in optB88-vdW and 1.76 (52%) in RPBE. Every one was too far uphill in every method, so the methods' spread doesn't show this error. VASP repeated three of them in all but RPBE, and was a further 0.05 to 0.36 eV uphill (2% to 13% of the error). In rev-vdW-DF2, 93 differences between them of over 0.3 eV (5.1 on average) were 15% off, and 95% had the right sign. So rev-vdW-DF2 missed our pass mark (0.5 eV and 15%). For 3 that burn two precursors' ligands, the mean absolute error was 5.53 eV (8.9% of the mean size) in rev-vdW-DF2, 4.46 (7.1%) in r²SCAN+rVV10, 5.67 (9.1%) in optB88-vdW and 4.88 (7.8%) in RPBE. So rev-vdW-DF2 missed our pass mark (the same).", "Against 15 barriers of small molecules on Ru, Rh, Ir and NiAl, derived from measurements (three are those of functionals that match molecular beams, one of them RPBE), the mean absolute error was 0.41 eV (46% of the mean size) in rev-vdW-DF2, 0.50 (55%) in r²SCAN+rVV10, 0.35 (39%) in optB88-vdW and 0.16 (18%) in RPBE. On average rev-vdW-DF2 put the 7 from the gas 0.56 eV (77%) too low, the 5 splittings on the surface 0.29 eV (31%) too low and the 3 recombinations 0.28 eV (22%) too high. In rev-vdW-DF2, 29 differences between them of over 0.2 eV (0.87 on average) were 58% off, and 86% had the right sign. So rev-vdW-DF2 missed our pass mark (0.2 eV and 25%, with differences under 50% off and 85% right in sign). RPBE met it. Trends between faces are barely tested. No measured case had a halogen, a precursor or a large ligand, or was on Mo or a silicide.", "Against 9 binding energies of H, O and small molecules on Ru, Rh and Ir, derived from measurements, the mean absolute error was 0.33 eV (29% of the mean size) in rev-vdW-DF2, 0.49 (43%) in r²SCAN+rVV10, 0.33 (29%) in optB88-vdW and 0.29 (25%) in RPBE. In rev-vdW-DF2, all of them were too strong. RPBE's error is mostly that of NH₃ and two alkanes, which it binds too weakly or not at all. In rev-vdW-DF2, 7 differences between them of over 0.2 eV (0.61 on average) were 25% off, and 100% had the right sign. So rev-vdW-DF2 missed our pass mark (0.2 eV and 25%, with differences under 50% off and 85% right in sign). Trends between faces are barely tested. No measured case had a halogen, a precursor or a large ligand, or was on Mo or a compound."], "this_network": {"fragments": 105, "steps": {"with a saddle": 184, "with no saddle on their lowest proposed path": 4, "with an estimated top": 6, "left out for want of a value": 1}, "layers": 18, "left_out": ["CH3OH* → CH3* + OH*"]}, "how_steps_are_given": "Each functional's list is the reaction energy and the barrier (electronic, in eV), and log10 of the rate constant per second at 200, 300 and 400 °C. All are for the bare face, and count from reactants that lie apart, so crowding changes them. A rate is the constant times each reactant's coverage, and a landing's is for one site at its dose's pressure. The bonds and the prefactor are rev-vdW-DF2's, and the prefactor goes with the electronic barrier at 300 °C. The lists of fastest steps rank only scissions, chosen transfers and desorption, and not additions or most other reverse steps, which may be faster.", "cycle": {"simulation": "rev-vdW-DF2's at 325 °C", "outcome": "self-limited growth", "its last cycle's balance for each Pt atom, to two figures, without traces but with side reactions, which an endless supply of gas can make huge": "Pt(CH3)3Cp(g) + 7.6 O2(g) + 2 NH3(g) → Pt(s) + 5.9 CO2(g) + 1.6 HCN(g) + 5.2 H2(g) + 0.17 N2(g) + 0.26 CH4(g) + 3.4 H2O(g)", "route": "One closed route along that cycle's net flows, for one unit of Pt. Others run beside it, so its net reaction needn't be the balance. On balance this route takes up no NH3.", "net": {"reaction": "Pt(CH3)3Cp(g) + 73/8 O2(g) → Pt(s) + 8 CO2(g) + 19/4 H2(g) + 9/4 H2O(g)", "electronic energy, and free energy at 200, 300 and 400 °C with each gas at 1 bar, in eV": {"rev-vdW-DF2": [-37.74, -40.69, -41.19, -41.7], "r²SCAN+rVV10": [-37.01, -39.96, -40.46, -40.97], "optB88-vdW": [-37.85, -40.8, -41.3, -41.82], "RPBE": [-37.02, -39.97, -40.47, -40.98]}, "agreement": "The functionals agree on the sign at 300 °C, where they differ by up to 0.84 eV, or 2% of its mean size.", "by_other_methods": {"about": "Enthalpy at 298 K, partly from measurement. The gases and the solid's free atoms are in each method, in Gaussians, with rev-vdW-DF2's vibrations. The atoms condense by their elements' measured enthalpies of sublimation (CRC Handbook, 2000), and a compound forms from its elements in rev-vdW-DF2. It has no spin–orbit coupling, whose lowering of a heavy atom would put deposition further downhill. No rate or simulation uses it. Against the tabulated enthalpies of 12 reductions of gaseous halides and oxides by H₂, the mean absolute error was 0.46 eV (20% of the mean size) in ωB97M-V, 0.55 (23%) in ωB97M(2) and 0.35 (15%) in CCSD(T). So ωB97M-V missed our pass mark (0.5 eV and 15%). On the 26 reactions by which the slabs' methods were checked, the mean absolute error was 0.72 eV (21% of the mean size) in ωB97M-V, 0.85 (25%) in ωB97M(2) and 0.32 (9.4%) in CCSD(T). On the 3 that burn ligands, the mean absolute error was 1.68 eV (2.7% of the mean size) in ωB97M-V, 1.68 (2.7%) in ωB97M(2) and 0.32 (2.1%) in CCSD(T) (on the 1 that gave a value). No scored case had Rh or Ir.", "enthalpy_at_25_°C_eV": {"CCSD(T)": -40.38, "ωB97M-V": -39.97, "ωB97M(2)": -39.74}}}, "doses": [{"dose": "Pt(CH3)3Cp", "sum": "Pt(CH3)3Cp(g) → Pt(s) + CCHCHCHC* + 3/4 CCHCHC* + 19/4 H2(g)", "steps": [{"step": "Pt(CH3)3Cp(g) → Pt(CH3)3(Cp)*", "rev-vdW-DF2": [-1.28, 0.0, 3.7, 3.6, 3.6], "r²SCAN+rVV10": [-1.66, 0.0, 3.7, 3.6, 3.6], "optB88-vdW": [-1.28, 0.0, 3.7, 3.6, 3.6], "RPBE": [0.25, 0.25, -4.5, -3.9, -3.4]}, {"step": "Pt(CH3)3(Cp)* → Pt(cyclo[CCHCHCHCH])(CH3)3* + H*", "rev-vdW-DF2": [-1.62, 0.56, 8.0, 8.9, 9.5], "r²SCAN+rVV10": [-1.93, 0.63, 7.3, 8.3, 9.0], "optB88-vdW": [-1.46, 0.52, 8.5, 9.3, 9.8], "RPBE": [-0.66, 0.57, 8.0, 8.8, 9.4], "bonds_at_the_saddle": "C–H 1.51 Å", "log10_prefactor": 13.8}, {"step": "Pt(cyclo[CCHCHCHCH])(CH3)3* → Pt(CH3)3* + cyclo[CCHCHCHCH]*", "rev-vdW-DF2": [-0.04, 0.33, 9.7, 10.3, 10.8], "r²SCAN+rVV10": [-0.11, 0.39, 9.1, 9.8, 10.4], "optB88-vdW": [-0.04, 0.21, 11.0, 11.4, 11.7], "RPBE": [-0.24, 0.08, 12.4, 12.5, 12.7], "bonds_at_the_saddle": "Pt–C 2.79 Å", "log10_prefactor": 13.3}, {"step": "cyclo[CCHCHCHCH]* → CHCHCHCHC*", "rev-vdW-DF2": [-0.52, 1.26, 0.5, 2.8, 4.4], "r²SCAN+rVV10": [-0.66, 1.33, -0.3, 2.1, 3.8], "optB88-vdW": [-0.46, 1.23, 0.7, 3.0, 4.5], "RPBE": [-0.45, 1.21, 1.0, 3.2, 4.7], "bonds_at_the_saddle": "C–C 2.04 Å", "log10_prefactor": 13.8}, {"step": "Pt(CH3)3* → Pt(CH3)2* + CH3*", "rev-vdW-DF2": [-0.18, 0.66, 6.1, 7.2, 8.0], "r²SCAN+rVV10": [-0.26, 0.62, 6.6, 7.6, 8.3], "optB88-vdW": [-0.16, 0.71, 5.6, 6.8, 7.7], "RPBE": [-0.17, 0.88, 3.8, 5.3, 6.4], "bonds_at_the_saddle": "Pt–C 2.17 Å", "log10_prefactor": 13.0}, {"step": "CHCHCHCHC* → CCHCHCHC* + H*", "rev-vdW-DF2": [-0.16, 0.6, 8.5, 9.4, 10.1], "r²SCAN+rVV10": [-0.11, 0.57, 8.8, 9.7, 10.3], "optB88-vdW": [-0.2, 0.63, 8.1, 9.1, 9.9], "RPBE": [-0.37, 0.58, 8.7, 9.6, 10.2], "bonds_at_the_saddle": "C–H 1.43 Å", "log10_prefactor": 14.7}, {"step": "Pt(CH3)2* → Pt(CH3)* + CH3*", "note": "Its lowest proposed path had no saddle. Any further barrier is the height of a pose on that path over the lowest one.", "rev-vdW-DF2": [-0.04, 0.41, 8.5, 9.1, 9.6], "r²SCAN+rVV10": [-0.14, 0.34, 9.2, 9.8, 10.2], "optB88-vdW": [-0.01, 0.45, 8.0, 8.8, 9.3], "RPBE": [0.06, 0.61, 6.4, 7.4, 8.2], "log10_prefactor": 12.8}, {"step": "Pt(CH3)* → Pt* + CH3*", "note": "Its lowest proposed path had no saddle. Any further barrier is the height of a pose on that path over the lowest one.", "rev-vdW-DF2": [0.22, 5.6, 6.7, 7.5], "r²SCAN+rVV10": [0.2, 5.6, 6.8, 7.6], "optB88-vdW": [0.18, 5.6, 6.8, 7.5], "RPBE": [0.38, 0.86, 3.3, 4.8, 5.9], "log10_prefactor": 12.4}, {"step": "CH3* → CH2* + H*", "times": "3", "rev-vdW-DF2": [0.09, 0.7, 5.6, 6.7, 7.5], "r²SCAN+rVV10": [-0.02, 0.63, 6.4, 7.3, 8.0], "optB88-vdW": [0.22, 0.83, 4.2, 5.6, 6.5], "RPBE": [0.28, 0.88, 3.7, 5.2, 6.2], "bonds_at_the_saddle": "C–H 1.54 Å", "log10_prefactor": 12.9}, {"step": "CH2* → CH* + H*", "times": "3", "rev-vdW-DF2": [-0.62, 0.18, 12.1, 12.3, 12.4], "r²SCAN+rVV10": [-0.77, 0.08, 13.0, 13.1, 13.1], "optB88-vdW": [-0.5, 0.28, 11.0, 11.3, 11.6], "RPBE": [-0.52, 0.27, 11.2, 11.5, 11.7], "bonds_at_the_saddle": "C–H 1.35 Å", "log10_prefactor": 13.9}, {"step": "CH* → C* + H*", "times": "3/2", "rev-vdW-DF2": [0.46, 1.2, 1.6, 3.6, 5.1], "r²SCAN+rVV10": [0.29, 1.1, 2.6, 4.5, 5.8], "optB88-vdW": [0.55, 1.3, 0.5, 2.8, 4.4], "RPBE": [0.61, 1.36, -0.1, 2.2, 3.9], "bonds_at_the_saddle": "C–H 1.54 Å", "log10_prefactor": 14.2}, {"step": "2 CH* → C2H2*", "times": "3/4", "note": "Its lowest proposed path had no saddle. Any further barrier is the height of a pose on that path over the lowest one.", "rev-vdW-DF2": [0.65, 1.58, -3.9, -0.9, 1.2], "r²SCAN+rVV10": [0.79, 1.68, -5.0, -1.8, 0.4], "optB88-vdW": [0.61, 1.58, -3.9, -0.9, 1.2], "RPBE": [0.66, 1.61, -4.2, -1.2, 0.9], "log10_prefactor": 13.0}, {"step": "C2H2* + C* → CHCHC*", "times": "3/4", "rev-vdW-DF2": [0.11, 1.41, -1.6, 1.0, 2.8], "r²SCAN+rVV10": [0.22, 1.59, -3.5, -0.6, 1.5], "optB88-vdW": [0.08, 1.36, -1.1, 1.4, 3.2], "RPBE": [0.05, 1.35, -0.9, 1.5, 3.3], "bonds_at_the_saddle": "C–C 2.11 Å", "log10_prefactor": 13.4}, {"step": "CHCHC* + C* → CCHCHC*", "times": "3/4", "rev-vdW-DF2": [-0.48, 1.35, -1.1, 1.4, 3.2], "r²SCAN+rVV10": [-0.31, 1.56, -3.3, -0.5, 1.5], "optB88-vdW": [-0.5, 1.33, -0.9, 1.5, 3.3], "RPBE": [-0.54, 1.31, -0.7, 1.7, 3.4], "bonds_at_the_saddle": "C–C 2.19 Å", "log10_prefactor": 13.3}, {"step": "2 H* → H2*, with no saddle by assumption", "times": "19/4", "note": "Many starts of H2* fell apart as they relaxed on the learned potential PET-MAD, so the simulation lets it split and rejoin with no saddle, beside any path that has one. DFT didn't test that.", "reaction_energy_eV": {"rev-vdW-DF2": 0.86, "r²SCAN+rVV10": 1.13, "optB88-vdW": 0.69, "RPBE": 0.65}}, {"step": "H2* → H2(g)", "times": "19/4", "rev-vdW-DF2": [0.06, 0.06, 11.6, 11.6, 11.5], "r²SCAN+rVV10": [0.08, 0.08, 11.4, 11.4, 11.3], "optB88-vdW": [0.07, 0.07, 11.5, 11.5, 11.4], "RPBE": [-0.04, 0.0, 12.7, 12.4, 12.3], "log10_prefactor": 12.1}, {"step": "Pt* → Pt(s)", "reaction_energy_eV": {"rev-vdW-DF2": -1.16, "r²SCAN+rVV10": -1.13, "optB88-vdW": -1.11, "RPBE": -1.03}}]}, {"dose": "O2", "sum": "CCHCHCHC* + 3/4 CCHCHC* + 73/8 O2(g) → 8 CO2(g) + 9/4 H2O(g)", "steps": [{"step": "O2(g) → O2*", "times": "73/8", "rev-vdW-DF2": [-0.86, 0.0, 5.2, 5.1, 5.1], "r²SCAN+rVV10": [-0.94, 0.0, 5.2, 5.1, 5.1], "optB88-vdW": [-0.85, 0.0, 5.2, 5.1, 5.1], "RPBE": [-0.02, 0.0, 1.0, 1.2, 1.3]}, {"step": "O2* → 2 O*", "times": "73/8", "rev-vdW-DF2": [-1.83, 0.33, 9.8, 10.4, 10.8], "r²SCAN+rVV10": [-2.08, 0.36, 9.6, 10.2, 10.7], "optB88-vdW": [-1.83, 0.32, 9.9, 10.5, 10.9], "RPBE": [-1.62, 0.35, 9.6, 10.3, 10.7], "bonds_at_the_saddle": "O–O 2.05 Å", "log10_prefactor": 13.4}, {"step": "CCHCHCHC* + O* → CCHCHCHCO*", "rev-vdW-DF2": [-0.6, 1.66, -4.6, -1.5, 0.7], "r²SCAN+rVV10": [-0.52, 1.86, -6.7, -3.3, -0.8], "optB88-vdW": [-0.57, 1.63, -4.3, -1.3, 0.9], "RPBE": [-0.7, 1.58, -3.7, -0.8, 1.3], "bonds_at_the_saddle": "C–O 1.90 Å", "log10_prefactor": 13.1}, {"step": "CCHCHCHCO* → CHCHCHC* + CO*", "rev-vdW-DF2": [-0.48, 0.55, 8.4, 9.4, 10.1], "r²SCAN+rVV10": [-0.53, 0.68, 7.1, 8.3, 9.2], "optB88-vdW": [-0.52, 0.42, 9.8, 10.6, 11.1], "RPBE": [-0.6, 0.33, 10.8, 11.4, 11.8], "bonds_at_the_saddle": "C–C 2.06 Å", "log10_prefactor": 14.3}, {"step": "CHCHCHC* → CCHCHC* + H*", "rev-vdW-DF2": [-0.17, 0.46, 9.1, 9.7, 10.2], "r²SCAN+rVV10": [-0.39, 0.29, 10.9, 11.2, 11.5], "optB88-vdW": [0.06, 0.71, 6.5, 7.6, 8.4], "RPBE": [0.11, 0.77, 5.8, 7.1, 7.9], "bonds_at_the_saddle": "C–H 1.51 Å", "log10_prefactor": 13.8}, {"step": "CCHCHC* + O* → CCHCHCO*", "times": "7/4", "rev-vdW-DF2": [-0.78, 1.65, -3.8, -0.8, 1.4], "r²SCAN+rVV10": [-0.42, 2.03, -7.9, -4.1, -1.5], "optB88-vdW": [-1.03, 1.51, -2.3, 0.4, 2.4], "RPBE": [-1.4, 1.39, -1.1, 1.5, 3.3], "bonds_at_the_saddle": "C–O 1.97 Å", "log10_prefactor": 13.7}, {"step": "CCHCHCO* → CHCHC* + CO*", "times": "7/4", "rev-vdW-DF2": [-0.48, 0.82, 4.9, 6.4, 7.4], "r²SCAN+rVV10": [-0.74, 0.72, 6.0, 7.2, 8.1], "optB88-vdW": [-0.28, 0.94, 3.6, 5.3, 6.4], "RPBE": [-0.19, 1.04, 2.6, 4.4, 5.7], "bonds_at_the_saddle": "C–C 2.10 Å", "log10_prefactor": 13.6}, {"step": "CHCHC* + O* → CCHCHO*", "times": "7/4", "rev-vdW-DF2": [-0.84, 1.17, 0.9, 3.1, 4.6], "r²SCAN+rVV10": [-0.65, 1.36, -1.1, 1.4, 3.1], "optB88-vdW": [-0.93, 1.13, 1.3, 3.4, 4.8], "RPBE": [-1.1, 1.12, 1.4, 3.5, 4.9], "bonds_at_the_saddle": "C–O 2.51 Å", "log10_prefactor": 13.3}, {"step": "CCHCHO* → CCHCO* + H*", "times": "7/4", "rev-vdW-DF2": [-0.35, 0.56, 8.8, 9.7, 10.3], "r²SCAN+rVV10": [-0.41, 0.59, 8.6, 9.4, 10.1], "optB88-vdW": [-0.26, 8.0, 9.0, 9.7], "RPBE": [-0.38, 0.51, 9.4, 10.2, 10.7], "bonds_at_the_saddle": "C–H 1.50 Å", "log10_prefactor": 14.6}, {"step": "CCHCO* → CHC* + CO*", "times": "7/4", "rev-vdW-DF2": [0.0, 0.87, 5.2, 6.7, 7.8], "r²SCAN+rVV10": [-0.14, 0.86, 5.3, 6.8, 7.9], "optB88-vdW": [0.07, 0.85, 5.3, 6.9, 7.9], "RPBE": [0.09, 0.89, 5.0, 6.6, 7.7], "bonds_at_the_saddle": "C–C 2.21 Å", "log10_prefactor": 14.4}, {"step": "CHC* → CH* + C*", "times": "7/4", "rev-vdW-DF2": [-0.85, 0.67, 5.3, 6.5, 7.4], "r²SCAN+rVV10": [-1.0, 0.57, 6.3, 7.4, 8.1], "optB88-vdW": [-0.84, 0.76, 4.4, 5.8, 6.7], "RPBE": [-0.84, 0.81, 3.9, 5.3, 6.4], "bonds_at_the_saddle": "C–C 1.52 Å", "log10_prefactor": 12.4}, {"step": "CH* → C* + H*", "times": "7/4", "values": "as above"}, {"step": "CO* + O* → CO2*", "times": "8", "rev-vdW-DF2": [-0.09, 1.02, 2.1, 4.0, 5.4], "r²SCAN+rVV10": [0.17, 1.14, 0.8, 3.0, 4.5], "optB88-vdW": [-0.21, 0.98, 2.5, 4.4, 5.7], "RPBE": [-0.72, 0.95, 2.9, 4.7, 6.0], "bonds_at_the_saddle": "O–C 1.96 Å", "log10_prefactor": 13.0}, {"step": "CO2* → CO2(g)", "times": "8", "rev-vdW-DF2": [0.17, 0.17, 12.3, 12.5, 12.6], "r²SCAN+rVV10": [0.26, 0.26, 11.4, 11.7, 11.9], "optB88-vdW": [0.23, 0.23, 11.7, 12.0, 12.2], "RPBE": [-0.1, 0.0, 13.0, 13.1, 13.1], "log10_prefactor": 14.0}, {"step": "H* + O* → OH*", "times": "8", "rev-vdW-DF2": [0.03, 1.01, 2.4, 4.3, 5.7], "r²SCAN+rVV10": [0.15, 1.2, 0.3, 2.6, 4.2], "optB88-vdW": [-0.04, 0.97, 2.8, 4.7, 6.0], "RPBE": [-0.11, 0.94, 3.2, 5.0, 6.2], "bonds_at_the_saddle": "O–H 1.64 Å", "log10_prefactor": 13.2}, {"step": "OH* + C* → COH*", "times": "7/2", "rev-vdW-DF2": [-1.29, 0.71, 5.7, 7.0, 7.9], "r²SCAN+rVV10": [-1.1, 0.84, 4.3, 5.8, 6.9], "optB88-vdW": [-1.31, 0.71, 5.7, 7.0, 8.0], "RPBE": [-1.55, 0.61, 6.8, 7.9, 8.7], "bonds_at_the_saddle": "C–O 2.21 Å", "log10_prefactor": 13.3}, {"step": "COH* → CO* + H*", "times": "7/2", "rev-vdW-DF2": [-0.48, 0.95, 4.2, 5.7, 6.8], "r²SCAN+rVV10": [-0.52, 1.0, 3.7, 5.3, 6.4], "optB88-vdW": [-0.47, 0.98, 3.9, 5.5, 6.6], "RPBE": [-0.48, 1.01, 3.6, 5.2, 6.4], "bonds_at_the_saddle": "O–H 1.31 Å", "log10_prefactor": 14.1}, {"step": "2 OH* → H2O* + O*", "times": "9/4", "rev-vdW-DF2": [-0.62, 0.0, 13.0, 13.1, 13.1], "r²SCAN+rVV10": [-0.6, 0.0, 13.0, 13.1, 13.1], "optB88-vdW": [-0.62, 0.0, 13.0, 13.1, 13.1], "RPBE": [-0.71, 0.0, 13.0, 13.1, 13.1], "bonds_at_the_saddle": "O–H 1.18 Å, H–O 1.24 Å", "log10_prefactor": 13.1}, {"step": "H2O* → H2O(g)", "times": "9/4", "rev-vdW-DF2": [0.4, 0.4, 11.0, 11.5, 11.9], "r²SCAN+rVV10": [0.54, 0.54, 9.5, 10.3, 10.8], "optB88-vdW": [0.41, 0.41, 10.9, 11.5, 11.8], "RPBE": [-0.01, 0.0, 13.0, 13.1, 13.1], "log10_prefactor": 15.1}]}]}, "competing_reactions": {"fastest_steps_of_each_reactant_and_ligand": {"Pt(CH3)3(Cp)*": [{"step": "Pt(CH3)3(Cp)* + O* → Pt(CH3)3* + cyclo[CH(O)CHCHCHCH]*", "note": "Its top isn't a converged saddle, but is held where a learned potential's was.", "rev-vdW-DF2": [-2.23, 0.58, 8.0, 9.0, 9.8], "r²SCAN+rVV10": [-2.37, 0.65, 7.2, 8.4, 9.2], "optB88-vdW": [-2.21, 0.54, 8.3, 9.3, 10.0], "RPBE": [-1.72, 0.59, 7.9, 8.9, 9.7], "log10_prefactor": 14.1}, {"step": "Pt(CH3)3(Cp)* → Pt(cyclo[CCHCHCHCH])(CH3)3* + H*", "values": "as above"}, {"step": "Pt(CH3)3(Cp)* → Pt(CH3)3* + (Cp)*", "note": "Its top isn't a converged saddle, but is held where a learned potential's was.", "rev-vdW-DF2": [-2.43, 0.56, 7.5, 8.5, 9.1], "r²SCAN+rVV10": [-2.7, 0.49, 8.2, 9.1, 9.6], "optB88-vdW": [-2.38, 0.6, 7.0, 8.1, 8.8], "RPBE": [-1.78, 0.92, 3.7, 5.3, 6.4], "log10_prefactor": 13.4}, {"step": "Pt(CH3)3(Cp)* → Pt(CH3)3Cp(g)", "rev-vdW-DF2": [1.28, 1.28, 4.8, 7.1, 8.7], "r²SCAN+rVV10": [1.66, 1.66, 0.8, 3.8, 5.8], "optB88-vdW": [1.28, 1.28, 4.8, 7.1, 8.7], "RPBE": [-0.25, 0.0, 13.0, 13.1, 13.1], "log10_prefactor": 18.4}], "O2*": [{"step": "O2* → 2 O*", "values": "as above"}, {"step": "O2* → O2(g)", "rev-vdW-DF2": [0.86, 0.86, 8.1, 9.6, 10.6], "r²SCAN+rVV10": [0.94, 0.94, 7.3, 8.9, 10.1], "optB88-vdW": [0.85, 0.85, 8.3, 9.8, 10.8], "RPBE": [0.02, 0.02, 13.0, 13.1, 13.1], "log10_prefactor": 17.2}], "NH3*": [{"step": "NH3* → NH3(g)", "rev-vdW-DF2": [1.19, 1.19, 3.8, 5.8, 7.1], "r²SCAN+rVV10": [1.36, 1.36, 2.0, 4.2, 5.8], "optB88-vdW": [1.17, 1.17, 4.1, 6.0, 7.3], "RPBE": [0.62, 0.62, 9.9, 10.8, 11.4], "log10_prefactor": 16.2}, {"step": "NH3* + NH* → 2 NH2*", "rev-vdW-DF2": [0.66, 1.1, 1.7, 3.4, 4.7], "r²SCAN+rVV10": [0.67, 1.21, 0.5, 2.5, 3.9], "optB88-vdW": [0.66, 1.09, 1.8, 3.5, 4.8], "RPBE": [0.72, 1.06, 2.1, 3.8, 5.0], "bonds_at_the_saddle": "N–H 1.24 Å, H–N 1.34 Å", "log10_prefactor": 13.1}, {"step": "NH3* + N* → NH2* + NH*", "rev-vdW-DF2": [0.21, 1.18, 0.8, 2.7, 4.0], "r²SCAN+rVV10": [0.16, 1.27, -0.2, 1.9, 3.4], "optB88-vdW": [0.23, 1.16, 0.9, 2.8, 4.1], "RPBE": [0.38, 1.21, 0.4, 2.4, 3.8], "bonds_at_the_saddle": "N–H 1.17 Å, N–H 1.57 Å", "log10_prefactor": 13.0}, {"step": "NH3* → NH2* + H*", "rev-vdW-DF2": [0.56, 1.38, -0.3, 2.0, 3.5], "r²SCAN+rVV10": [0.44, 1.41, -0.7, 1.6, 3.3], "optB88-vdW": [0.65, 1.38, -0.3, 1.9, 3.5], "RPBE": [0.75, 1.41, -0.6, 1.7, 3.3], "bonds_at_the_saddle": "N–H 1.88 Å", "log10_prefactor": 14.1}], "CH3*": [{"step": "CH3* → CH2* + H*", "values": "as above"}, {"step": "CH3* + O* → CH2* + OH*", "rev-vdW-DF2": [0.12, 1.46, -2.0, 0.5, 2.2], "r²SCAN+rVV10": [0.13, 1.6, -3.4, -0.7, 1.2], "optB88-vdW": [0.19, 1.54, -2.8, -0.2, 1.6], "RPBE": [0.17, 1.55, -2.8, -0.2, 1.6], "bonds_at_the_saddle": "C–H 1.36 Å, H–O 1.22 Å", "log10_prefactor": 13.3}, {"step": "CH3* → CH3(g)", "rev-vdW-DF2": [2.28, 2.28, -7.2, -3.2, -0.5], "r²SCAN+rVV10": [2.24, 2.24, -6.8, -2.9, -0.2], "optB88-vdW": [2.25, 2.25, -6.9, -3.0, -0.3], "RPBE": [1.75, 1.75, -1.6, 1.4, 3.5], "log10_prefactor": 16.8}], "(Cp)*": [{"step": "(Cp)* → cyclo[CCHCHCHCH]* + H*", "rev-vdW-DF2": [0.78, 1.35, 0.6, 2.9, 4.5], "r²SCAN+rVV10": [0.66, 1.3, 1.1, 3.3, 4.9], "optB88-vdW": [0.89, 1.45, -0.5, 2.0, 3.7], "RPBE": [0.88, 1.46, -0.6, 1.9, 3.7], "bonds_at_the_saddle": "C–H 1.68 Å", "log10_prefactor": 14.7}, {"step": "(Cp)* → CHCHCHCHCH*", "rev-vdW-DF2": [0.36, 1.44, -1.4, 1.2, 3.0], "r²SCAN+rVV10": [0.25, 1.44, -1.5, 1.1, 3.0], "optB88-vdW": [0.42, 1.52, -2.2, 0.5, 2.4], "RPBE": [0.45, 1.54, -2.5, 0.3, 2.2], "bonds_at_the_saddle": "C–C 2.06 Å", "log10_prefactor": 13.8}, {"step": "(Cp)* + O* → cyclo[CCHCHCHCH]* + OH*", "rev-vdW-DF2": [0.8, 1.66, -3.0, -0.1, 2.0], "r²SCAN+rVV10": [0.8, 1.81, -4.5, -1.4, 0.8], "optB88-vdW": [0.85, 1.7, -3.3, -0.4, 1.7], "RPBE": [0.78, 1.68, -3.1, -0.2, 1.9], "bonds_at_the_saddle": "C–H 1.47 Å, H–O 1.24 Å", "log10_prefactor": 14.6}]}, "the_precursor_alone": {"about": "One dose and purge of the precursor on the clean face at 400 °C, in rev-vdW-DF2's simulation.", "gases_given_off_less_taken_up_per_nm2": {"H2(g)": 9.4, "Pt(CH3)3Cp(g)": -2.0, "CH4(g)": 0.28}, "left_on_each_nm2": {"CCHCHC*": 3.2, "CCHCHCHC*": 0.57, "C*": 0.14}, "one_of_its_routes": "Pt(CH3)3Cp(g) → Pt(s) + CCHCHCHC* + 3/4 CCHCHC* + 19/4 H2(g)", "steps": [{"step": "Pt(CH3)3Cp(g) → Pt(CH3)3(Cp)*", "values": "as above"}, {"step": "Pt(CH3)3(Cp)* → Pt(cyclo[CCHCHCHCH])(CH3)3* + H*", "values": "as above"}, {"step": "Pt(cyclo[CCHCHCHCH])(CH3)3* → Pt(CH3)3* + cyclo[CCHCHCHCH]*", "values": "as above"}, {"step": "cyclo[CCHCHCHCH]* → CHCHCHCHC*", "values": "as above"}, {"step": "Pt(CH3)3* → Pt(CH3)2* + CH3*", "values": "as above"}, {"step": "CHCHCHCHC* → CCHCHCHC* + H*", "values": "as above"}, {"step": "Pt(CH3)2* → Pt(CH3)* + CH3*", "values": "as above"}, {"step": "Pt(CH3)* → Pt* + CH3*", "values": "as above"}, {"step": "CH3* → CH2* + H*", "times": "3", "values": "as above"}, {"step": "CH2* → CH* + H*", "times": "3", "values": "as above"}, {"step": "CH* → C* + H*", "times": "9/4", "values": "as above"}, {"step": "CH* + C* → CHC*", "times": "3/4", "rev-vdW-DF2": [0.85, 1.52, -3.2, -0.4, 1.6], "r²SCAN+rVV10": [1.0, 1.57, -3.8, -0.9, 1.2], "optB88-vdW": [0.84, 1.59, -4.0, -1.1, 1.0], "RPBE": [0.84, 1.65, -4.6, -1.5, 0.6], "bonds_at_the_saddle": "C–C 1.52 Å", "log10_prefactor": 13.0}, {"step": "CHC* + H* → C2H2*", "times": "3/4", "rev-vdW-DF2": [-0.66, 5.6, 6.9, 7.7], "r²SCAN+rVV10": [-0.5, 0.74, 4.6, 6.0, 7.0], "optB88-vdW": [-0.78, 0.61, 5.9, 7.1, 8.0], "RPBE": [-0.79, 0.6, 6.1, 7.2, 8.0], "bonds_at_the_saddle": "C–H 1.58 Å", "log10_prefactor": 12.5}, {"step": "C2H2* + C* → CHCHC*", "times": "3/4", "values": "as above"}, {"step": "CHCHC* + C* → CCHCHC*", "times": "3/4", "values": "as above"}, {"step": "2 H* → H2*, with no saddle by assumption", "times": "19/4", "values": "as above"}, {"step": "H2* → H2(g)", "times": "19/4", "values": "as above"}, {"step": "Pt* → Pt(s)", "values": "as above"}]}, "by_thermodynamics": {"about": "Each reactant's most favourable overall reaction by itself or with the film, whatever its rate, among the calculated solids and this network's gases, by rev-vdW-DF2's free energy at 300 °C.", "Pt(CH3)3Cp": {"reaction": "Pt(CH3)3Cp(g) → Pt(s) + 9/2 C(s) + 7/2 CH4(g)", "electronic energy, and free energy at 200, 300 and 400 °C with each gas at 1 bar, in eV": {"rev-vdW-DF2": [-4.91, -6.23, -6.48, -6.71], "r²SCAN+rVV10": [-5.05, -6.37, -6.62, -6.85], "optB88-vdW": [-4.97, -6.28, -6.53, -6.77], "RPBE": [-4.32, -5.64, -5.89, -6.12]}, "agreement": "The functionals agree on the sign at 300 °C, where they differ by up to 0.73 eV, or 11% of its mean size."}, "O2": {"reaction": "3/2 Pt(s) + O2(g) → 1/2 Pt3O4(s)", "electronic energy, and free energy at 200, 300 and 400 °C with each gas at 1 bar, in eV": {"rev-vdW-DF2": [-1.89, -0.94, -0.76, -0.57], "r²SCAN+rVV10": [-2.03, -1.09, -0.9, -0.72], "optB88-vdW": [-2.13, -1.19, -1.0, -0.82], "RPBE": [-1.02, -0.08, 0.11, 0.29]}, "agreement": "The functionals disagree on the sign at 300 °C, where they differ by up to 1.11 eV, or 160% of its mean size."}, "NH3": {"reaction": "NH3(g) → 3/2 H2(g) + 1/2 N2(g)", "electronic energy, and free energy at 200, 300 and 400 °C with each gas at 1 bar, in eV": {"rev-vdW-DF2": [0.84, -0.01, -0.12, -0.24], "r²SCAN+rVV10": [0.99, 0.14, 0.03, -0.09], "optB88-vdW": [0.77, -0.08, -0.19, -0.31], "RPBE": [0.8, -0.05, -0.16, -0.28]}, "agreement": "The functionals disagree on the sign at 300 °C, where they differ by up to 0.22 eV, or 176% of its mean size."}}, "decomposition_in_the_gas": {"method": "Single points in Gaussian bases in our DFT code, on PBE0-D3(BJ) structures, for the single steps that a search with the learned potential OrbMol-v2 found likeliest. Saddles have transition-state theory's rates, and bonds that break without one a ceiling, from rejoining at every collision. The rates are for 10 Pa of the vapour in 100 Pa of N2, and are forward ones alone, so less is lost where the products rejoin. Surfaces, chains and routes of several steps aren't counted, and can be far faster. Against 5 measured rates of silanes' and aluminium alkyls' eliminations at high pressure, the rates were off by a mean factor of 18.1 in ωB97M-V, 19.8 in PBE0-D3(BJ) and 86.0 in r²SCAN-D4. As free-energy barriers, in ωB97M-V, 8 differences between them of over 0.2 eV (0.68 on average) were 29% off, and 100% had the right sign. So ωB97M-V missed our pass mark (tenfold, with differences under 50% off and 85% right in sign). No transition metal's rate was checked, nor the slowing at low pressure. These rates aren't in the simulation.", "Pt(CH3)3Cp": {"fastest_at_400_°C": "Pt(CH3)3Cp → Pt(CH3)2Cp + CH3", "doubts": ["The total lacks Pt(CH3)3Cp → Pt(cyclo[CCHCHCHCH])(CH3)2 + CH4, which has no rate but may be faster."], "log10 of a ceiling on the calculated channels' forward rate per second at 200, 300 and 400 °C": {"ωB97M-V": [-4.9, -0.8, 2.1], "PBE0-D3(BJ)": [-4.5, -0.5, 2.4], "r²SCAN-D4": [-3.4, 0.5, 3.2], "ωB97M(2)": [-6.5, -2.1, 1.0], "CCSD(T)": [-6.0, -1.7, 1.3]}}, "O2": {"fastest_at_400_°C": "O2 → 2 O", "log10 of a ceiling on the calculated channels' forward rate per second at 200, 300 and 400 °C": {"ωB97M-V": [-48.3, -38.7, -32.0], "PBE0-D3(BJ)": [-49.1, -39.4, -32.5], "r²SCAN-D4": [-51.4, -41.2, -34.1], "ωB97M(2)": [-47.9, -38.4, -31.7], "CCSD(T)": [-45.8, -36.6, -30.2]}}, "NH3": {"fastest_at_400_°C": "NH3 → NH2 + H", "log10 of a ceiling on the calculated channels' forward rate per second at 200, 300 and 400 °C": {"ωB97M-V": [-38.2, -29.6, -23.6], "PBE0-D3(BJ)": [-36.8, -28.6, -22.7], "r²SCAN-D4": [-36.3, -28.1, -22.3], "ωB97M(2)": [-38.4, -29.8, -23.8], "CCSD(T)": [-37.9, -29.4, -23.5]}}}}, "simulated_growth": {"about": "Simulated every 25 °C. Growth is the metal's atoms a nm² in the last cycle, and counts from 0.15. It's unlimited, as in chemical vapour deposition, if it's over 30 or if a dose of the precursor by itself still deposits over a quarter as much after 200 to 1,900 s of it, on the shared steps, which lack any traps or routes that this cycle's add. That deposit may then still be changing, by tenfold or more. What one reactant deposits otherwise is named at about that share, and etching is a net loss of the metal. Such rates assume an endless supply of gas. Self-limited growth needn't be saturated, since the cycle may clear the residues that stop a reactant by itself. A window is where growth is self-limited, the metal's share of the deposit is within 9 at.% of the film's, the precursor doesn't go on depositing with its residues, and no foreign solid is named. One is named only if it's favoured at the end of every dose (in unlimited growth, of the precursor's), among the elements and the incomplete set of compounds, nearly all binary, that were calculated. The face also has to hold over one atom a nm² of each of its foreign elements, even if only in whole ligands, so a solid may be favoured within a window too. Of several, the one that gains most for each of its atoms is named, though another may be more stable. All four functionals put every checked deposition from a halide, a carbonyl or RuO4 too far uphill, by about half of its enthalpy's mean size, so a lack of growth, or etching, may be false even where they agree.", "doubt": "As the precursor lands, a ligand already lets go of much of its hold on the metal, so its binding includes that, and its first barriers aren't those of the whole molecule. Whether a search finds such a form is partly chance, and can make similar precursors' binding differ by over 2 eV. The precursor's carbon has no sink in the model's main runs, so any that stays shuts the face, and limits the growth by assumption. A lack of deposition by the precursor alone, or a window's upper end, is therefore no sign that it's stable. In the other limit, if its carbon can also become graphite with no barrier, which may be too easy, the precursor alone first goes on depositing at 425 °C in rev-vdW-DF2. Only bare C atoms and chains become graphite, so any other fragments can jam the face, and delay that by over 100 K. PtO2 leaves as fast as its vapour pressure in the model allows at 450 to 500 °C in optB88-vdW. That rate is an upper bound, and the pressure can be several powers of ten off, so any etching, onset or end of growth there is unsure. Up to 400 °C the film is etched as PtO2 in only some functionals (325 and 400 °C in RPBE), so that may be their error. At 325 °C that gas's vapour pressure is about 1e-10 Pa in rev-vdW-DF2, 1e-17 Pa in r²SCAN+rVV10, 1e-11 Pa in optB88-vdW and 1e3 Pa in RPBE.", "rev-vdW-DF2": {"outcomes": {"50 to 125 °C": "no growth of Pt, with solid C favoured", "150 to 200 °C": "self-limited growth, with solid C favoured", "225 to 600 °C": "self-limited growth", "625 °C": "no growth of Pt", "650 °C": "etching"}, "°C": [100, 150, 200, 250, 300, 350, 400], "Pt in a cycle": [0.015, 0.34, 1.4, 2.5, 2.2, 2.2, 2.2], "Pt from the precursor alone, with no sink for its carbon": [0.0077, 0.011, 0.0077, 0, 0, 0, 0], "Pt from the precursor alone, if its residues can form solids, and its carbon graphite, with no barrier": [0.017, 0.027, 0.0063, 0, 0, 0.014, 0], "earlier_cycles_that_did_grow_where_the_last_doesn't,_if_ten_or_more": {"125 °C": 14}, "C left in broken ligands by its first dose": [4.6, 3.4, 5.6, 12, 15, 16, 16], "at_125_°C_where_the_cycles_give_no_growth": {"left_on_each_nm2": {"O*": 4.7, "CCHCHC*": 2.5, "CHCCHCHO*": 0.53, "CH*": 0.46}, "most_limiting_step": "CCHCHC* + O* → CCHCHCO*, in the dose and purge of NH3. Its barrier on the bare face is 1.65 eV. Made ten times faster both ways, it raises the growth a few cycles later from 0.14 to 0.25, the most of 53 tried that pile up no residue. Over the last 20 of 200 more cycles the mean growth is 0.28 with that haste, and 0.14 without."}}, "r²SCAN+rVV10": {"outcomes": {"50 to 225 °C": "no growth of Pt, with solid C favoured", "250 °C": "self-limited growth, with solid C favoured", "275 to 650 °C": "self-limited growth"}, "°C": [100, 150, 200, 250, 300, 350, 400], "Pt in a cycle": [0, 0, 0.031, 0.26, 0.71, 2.4, 2.5], "Pt from the precursor alone, with no sink for its carbon": [0.013, 0, 0, 0, 0, 0, 0], "Pt from the precursor alone, if its residues can form solids, and its carbon graphite, with no barrier": [0.028, 0.099, 0.014, 0, 0.026, 0.011, 0], "earlier_cycles_that_did_grow_where_the_last_doesn't,_if_ten_or_more": {"125 °C": 10}, "C left in broken ligands by its first dose": [3.9, 4.2, 7.0, 13, 16, 16, 17], "at_225_°C_where_the_cycles_give_no_growth": {"left_on_each_nm2": {"O*": 5.4, "CCHCHC*": 4.2, "N*": 0.73, "CN*": 0.2}, "most_limiting_step": "CCHCHC* + O* → CCHCHCO*, in the dose and purge of NH3. Its barrier on the bare face is 2.03 eV. Made ten times faster both ways, it raises the growth a few cycles later from 0.093 to 0.29, the most of 50 tried that pile up no residue. Over the last 20 of 200 more cycles the mean growth is 0.29 with that haste, and 0.093 without."}}, "optB88-vdW": {"outcomes": {"50 to 125 °C": "no growth of Pt, with solid C favoured", "150 to 175 °C": "self-limited growth, with solid C favoured", "200 to 550 °C": "self-limited growth", "575 to 650 °C": "etching"}, "°C": [100, 150, 200, 250, 300, 350, 400], "Pt in a cycle": [-0.0097, 0.69, 2.0, 2.9, 3.8, 2.6, 2.3], "Pt from the precursor alone, with no sink for its carbon": [0.011, 0, 0, 0, 0, 0, 0.0087], "Pt from the precursor alone, if its residues can form solids, and its carbon graphite, with no barrier": [0.01, 0, 0.0058, 0.02, 0, 0, 0.0066], "still_changing_in_the_last_cycle": "100 °C", "earlier_cycles_that_did_grow_where_the_last_doesn't,_if_ten_or_more": {"125 °C": 13}, "C left in broken ligands by its first dose": [7.6, 4.7, 8.1, 14, 17, 16, 16], "at_125_°C_where_the_cycles_give_no_growth": {"left_on_each_nm2": {"O*": 5.5, "CHCCHCHO*": 3.3, "CH*": 0.27, "PtO2*": 0.18}, "most_limiting_step": "CHCCHCHO* → CCHCHO* + CH*, in the dose and purge of NH3. Its barrier on the bare face is 1.13 eV. Made ten times faster both ways, it raises the growth a few cycles later from 0.039 to 0.14, the most of 45 tried that pile up no residue. Over the last 20 of 200 more cycles the mean growth is 0.21 with that haste, and 0.039 without."}}, "RPBE": {"outcomes": {"50 to 275 °C": "no growth of Pt", "300 to 325 °C": "etching", "350 to 375 °C": "no growth of Pt", "400 to 650 °C": "etching"}, "°C": [100, 150, 200, 250, 300, 350, 400], "Pt in a cycle": [0, 0, 0, -0.039, -0.21, -0.097, -0.18], "Pt from the precursor alone, with no sink for its carbon": [0, 0, 0, 0, 0, 0, 0], "Pt from the precursor alone, if its residues can form solids, and its carbon graphite, with no barrier": [0, 0, 0, 0, 0, 0, 0], "still_changing_in_the_last_cycle": "325 to 350 °C", "C left in broken ligands by its first dose": [0, 0, 0, 0, 0, 0, 0], "at_375_°C_where_the_cycles_give_no_growth": {"left_on_each_nm2": {"N*": 2.4}}}, "rev-vdW-DF2, if every adsorbate crowds every other": {"50 to 175 °C": "no growth of Pt, with solid C favoured", "200 °C": "self-limited growth, with solid C favoured", "225 to 600 °C": "self-limited growth", "625 °C": "no growth of Pt", "650 °C": "etching"}}, "one_simulated_cycle": {"about": "Cycle 4 of rev-vdW-DF2's simulation at 325 °C, on each nm². Only the largest amounts are given.", "doses": [{"dose": "Pt(CH3)3Cp", "gases_given_off_less_taken_up": {"H2(g)": 8.8, "Pt(CH3)3Cp(g)": -2.2, "HCN(g)": 1.8, "CH4(g)": 0.57, "CpH(g)": 0.082}, "left_after_its_purge": {"N*": 2.9, "CCHCHCHC*": 2.0, "CCHCHC*": 1.1}}, {"dose": "O2", "gases_given_off_less_taken_up": {"O2(g)": -17, "CO2(g)": 13, "H2O(g)": 4.0, "HCN(g)": 0.32, "NO(g)": 0.082, "N2(g)": 0.025, "CO(g)": 0.0073}, "left_after_its_purge": {"O*": 3.5, "CN*": 1.4, "N*": 1.1}}, {"dose": "NH3", "gases_given_off_less_taken_up": {"NH3(g)": -4.4, "H2O(g)": 3.5, "H2(g)": 2.4, "HCN(g)": 1.4, "N2(g)": 0.34, "O2(g)": 0.032}, "left_after_its_purge": {"N*": 4.8}}]}, "simulated_window_up_to_400_°C": {"rev-vdW-DF2": "225 to 400 °C", "r²SCAN+rVV10": "275 to 400 °C", "optB88-vdW": "200 to 400 °C", "RPBE": "none", "agreement": "The functionals disagree on whether there is one.", "rev-vdW-DF2, if every adsorbate crowds every other": "225 to 400 °C", "rev-vdW-DF2, if the steps whose tops weren't found have no barrier": "225 to 400 °C", "what the precursor's own deposition leaves of each window if its carbon can also become graphite with no barrier": {"rev-vdW-DF2": "225 to 400 °C", "r²SCAN+rVV10": "275 to 400 °C", "optB88-vdW": "200 to 400 °C"}, "caveat": "Within rev-vdW-DF2's window, a long dose of the precursor by itself favours solid C. It might go on decomposing on that solid, which the model can't show, so a real window may end far lower.", "solids_within_a_cycle": "At 325 °C rev-vdW-DF2 favours solid C after Pt(CH3)3Cp, by 0.94 eV an atom; and Pt3O4 after O2, by 0.10 eV an atom. The model keeps such atoms on top, for another dose to remove, so a real film may be less pure, or that solid.", "self-limited growth, without the window's other conditions": {"rev-vdW-DF2": "150 to 400 °C", "r²SCAN+rVV10": "250 to 400 °C", "optB88-vdW": "150 to 400 °C", "RPBE": "none"}}}